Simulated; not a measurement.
{"formula": "C8H32N4O16P4", "space_group": "P-1", "property": "spin–orbit splittings at the band edges", "method": {"name": "r²SCAN with spin–orbit coupling", "program": "dft", "known_error": "In our tests on 11 semiconductors with no atom heavier than tellurium, r²SCAN's split-off energies were typically 5% under the measured ones (in Carrier and Wei, arXiv:cond-mat/0403409), while its gaps are usually too narrow, and its spin splittings have had only one test against measurement (Sakano et al., arXiv:1205.3005)."}, "notes": ["The bands, and so the gap, were made self-consistent with spin–orbit coupling, with no atom moved.", "The crystal has an inversion, which with time reversal keeps every level twofold, so no band's spins are split.", "Coordinates of k are in the reciprocal axes of the conventional cell.", "The remaining notes are on the crystal's structure and ground state.", "In a crystal of molecules, the gap in r²SCAN+rVV10 was typically 35 to 45% narrower than by G₀W₀ in our tests."], "caution": "The crystal's structure or ground state is in some doubt; see the notes after the results.", "values": {"r²SCAN_gap_without_the_coupling_eV": 6.29, "r²SCAN_gap_with_the_coupling_eV": 6.29, "valence_top_at": "zone-boundary point k = (0.5, 0, 0.5)", "conduction_bottom_at": "Γ", "valence_spin_splitting_meV": 0, "valence_spin_splitting_coefficient_α_eV_Å": 0, "conduction_spin_splitting_meV": 0, "conduction_spin_splitting_coefficient_α_eV_Å": 0}, "structure": {"cell": {"a": 7.387, "b": 7.836, "c": 10.155, "alpha": 81.69, "beta": 86.05, "gamma": 68.57}, "sites": [["C", "2i", 0.0432, 0.4285, 0.1381], ["C", "2i", 0.1428, 0.8149, 0.5119], ["C", "2i", 0.1688, 0.5166, 0.0518], ["C", "2i", 0.1964, 0.981, 0.5219], ["H", "2i", -0.0107, 0.0856, 0.6706], ["H", "2i", -0.1062, 0.2439, 0.3905], ["H", "2i", 0.0559, 0.2396, 0.0083], ["H", "2i", 0.0719, 0.469, 0.8114], ["H", "2i", 0.1325, 0.3201, 0.211], ["H", "2i", 0.2639, 0.7097, 0.469], ["H", "2i", 0.137, 0.7173, 0.8871], ["H", "2i", 0.0776, 0.2412, 0.5781], ["H", "2i", 0.2292, 0.586, 0.1122], ["H", "2i", 0.3176, 0.9424, 0.5887], ["H", "2i", 0.2874, 0.4142, 1.0036], ["H", "2i", 0.235, 1.0386, 0.4245], ["H", "2i", 0.2742, 0.3872, 0.485], ["H", "2i", 0.3147, 0.3273, 0.6354], ["H", "2i", 0.424, 0.5345, 0.3147], ["H", "2i", 0.4962, 0.3327, 0.2857], ["P", "2i", 0.358, 0.8968, 0.1785], ["P", "2i", 0.3457, 0.9373, 0.8854], ["O", "2i", 0.1453, 0.9866, 0.2005], ["O", "2i", 0.2055, 0.1284, 0.8889], ["O", "2i", 0.2088, 0.373, 0.5713], ["O", "2i", 0.3052, 0.8052, 0.8102], ["O", "2i", 0.3958, 0.4204, 0.3355], ["O", "2i", 0.4033, 0.8299, 0.0332], ["O", "2i", 0.4727, 0.7357, 0.2733], ["O", "2i", 0.4452, 0.0596, 0.1701], ["N", "2i", 0.05, 0.656, 0.9457], ["N", "2i", 0.0293, 0.1302, 0.5748]], "relaxed_in": "r²SCAN+rVV10", "starting_structure": "a measured one from the Crystallography Open Database"}, "ground_state": {"method": "r²SCAN+rVV10", "program": "dft", "energy_above_hull_meV_per_atom": 93, "magnetic_order": "none"}, "notes_on_the_results": {"notes": ["Without the coupling, neither edge is a threefold level that lies clear of the other bands, so no split-off energy is given.", "The remaining notes are on the crystal's structure and ground state.", "The crystal's relaxation moved far from the starting structure.", "Its volume ends 7% smaller than in the measured structure from which it began. The calculation leaves out thermal and zero-point expansion."]}, "run_times": {"this_property": ["r²SCAN single point, 2 runs (64 atoms): 7 s (18 k-points) and 19 s (75 k-points) on 16 vCPUs (AMD EPYC).", "r²SCAN single point with band energies, 2 runs (64 atoms, 18 k-points): 8 s (bands at 29 k-points) and 40 s (bands at 88 k-points) on 16 vCPUs.", "r²SCAN+SOC single point with band energies (64 atoms, 18 k-points, with a search for the band edges over many further k-points): 28 s on 16 vCPUs (AMD EPYC).", "Together these used 27 vCPU-minutes."]}}